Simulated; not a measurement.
{"formula": "FePd4Ag2", "space_group": "R-3m", "property": "Bader charges", "method": {"name": "r²SCAN, with Bader's analysis of the density", "program": "our DFT code", "known_error": "In our tests on over 100 crystals, our DFT code's and VASP's mean charges of an element differed by 0.01 e in the median, and by about 0.3 e at most, in perchlorates, where our DFT code's match a calculation with all the electrons."}, "notes": ["Sites are numbered by element in the order of the structure's list, and are given only where an element's atoms differ by 0.05 e or more.", "A Bader charge is not an oxidation state: in a salt it's usually smaller, and in an alloy it also counts how the atoms share the space.", "Our own script averages the atoms' charges, and gives any maximum of the density on a bond between two like atoms of a non-metal or metalloid to those atoms.", "Electrons between the atoms, as in an electride, count as an atom's unless the density has a maximum there.", "The remaining notes are on the crystal's structure and ground state.", "r²SCAN puts the magnetic metals Cr, Fe and Co too low in energy beside many of their compounds, so one that has been made can seem unstable, most of all where that element is among its competing phases.", "r²SCAN can give a metal moments that are too large, or that the real one lacks, and can choose the wrong order."], "caution": "The crystal's structure or ground state is in some doubt; see the notes after the results.", "structure": {"cell": {"a": 2.791, "c": 47.351}, "sites": [["Fe", "3a", 0, 0, 0], ["Pd", "6c", 0, 0, 0.1426], ["Pd", "6c", 0, 0, 0.29], ["Ag", "6c", 0, 0, 0.427]], "relaxed_in": "r²SCAN", "starting_structure": "a calculated one from the Alexandria database"}, "values": {"mean_charges_e": {"Fe": 0.58, "Pd": -0.19, "Ag": 0.09}, "charges_of_unlike_sites_e": {"Pd1": -0.07, "Pd2": -0.32}, "mean_basin_volumes_Å3": {"Fe": 11.5, "Pd": 16.0, "Ag": 15.5}}, "ground_state": {"method": "r²SCAN", "program": "our DFT code", "energy_above_hull_meV_per_atom": 63, "magnetic_order": "antiferromagnetic", "kind_of_order_is_decided_in_this_method": false}, "notes_on_the_results": {"notes": ["The remaining notes are on the crystal's structure and ground state.", "The magnetic order is undecided, since the lowest states are too close to rank with confidence."]}, "run_times": {"this_property": ["Our DFT code, r²SCAN single point with Bader charges (14 atoms, 529 k-points, spin-polarised): 58 s on 16 vCPUs (AMD EPYC)."]}}